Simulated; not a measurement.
{"material": "P4₂/nmc HfO₂(101) on monolayer HfS₂", "what": "A dielectric film's permittivity, and the inverse capacitance of its ideal interface, calculated in r²SCAN+rVV10", "check_against_measurements": "The interface capacitance from this method failed its check against measurements, so it is only an ideal, abrupt interface's and shouldn't be taken for a real device's. On six measured capacitors it did worse than guessing, being about 60 m²/F too low for two of amorphous Al₂O₃, for which sapphire stood in, and from 7 too low to 9 too high for the others. The permittivities were far better than guessing, but also missed the bars that were set beforehand: the static one through a few crystals with soft modes, and the electronic one narrowly.", "cell": {"method": "Both lattices are from r²SCAN+rVV10 in VASP, and the channel is strained to fit the film. This is the pair's smallest fit, whose faces needn't be those that would grow. The learned potential PET-MAD, with D3's dispersion, relaxed 32 placings and chose the endings and how the two lie, on a thicker channel that was then cut to one layer. r²SCAN+rVV10 in our DFT code then relaxed the stack to 0.01 eV/Å, within any symmetry that it nearly had, and with the channel's furthest plane of atoms held where that potential left it. The DFT runs have no spin. It wasn't searched for unstable modes, and nothing tests whether the two would react.", "film": {"bulk_lattice_lengths_A": [3.564, 3.564, 5.152], "atoms": 48, "thickness_between_outer_atoms_A": 22.2, "plane_at_the_interface_before_relaxing": "2 O"}, "channel": {"bulk_lattice_lengths_A": [3.63, 3.63, 5.885], "atoms": 6, "thickness_between_outer_atoms_A": 2.9, "plane_at_the_interface_before_relaxing": "2 S", "strain_in_the_plane": "−0.4% and −1.8%"}, "shortest_distance_across": "3.13 Å, from the channel's S to the film's O"}, "warnings": ["The film meets the channel with a bare cut of its crystal, whose atoms lack neighbours. A real, passivated face may lie further off, and each Å of vacuum adds 11.3 m²/F."], "definitions": "The permittivity is along the film's normal. For a film of thickness t, 1/C per area is t/(ε ε₀) plus this one interface's inverse capacitance, and a capacitor's other interface adds its own. t counts from where the film would begin if all its atoms had the density of its middle, and each Å by which that plane is moved into the film adds 11.29/ε m²/F. A negative value only means that the film acts thinner than t. The added oxide thickness is the same quantity in Å of SiO₂. The channel's quantum capacitance is left out, and is a further term in series, which can be far larger. Here t counts from 1.75 Å above the channel's highest atom. Our DFT code's own output counts t from the input's dielectric_boundary, midway between the two sides, so it prints another value.", "with_relaxed_ions": {"method": "r²SCAN+rVV10, on 8×4 k-points with 0.026 eV of Fermi–Dirac smearing. A charged sheet over the film draws in 3×10¹² electrons per cm², and the values come from a straight line through the potential's change in the film. The ions relax in its field, at 0 K, with the film free along its normal and in shear but clamped in its plane. Constant forces cancel those that the first relaxation left.", "program": "Our DFT code (PAW, 500 eV)", "known_error": "The permittivity was a median of 4% from measurements at room temperature, on 39 crystals, but four of the five measured above 30 came out 18 to 110% too high. The inverse capacitance failed its check, and in trials on about 40 stacks a thicker film, a tighter relaxation or an electrode's finer k-mesh moved it by up to 0.8 m²/F, but for one that then fell into another structure.", "warnings": ["Some of these results are doubtful; see the notes after them."], "why_null": "The film is too thin or uneven for one permittivity, which varies by 12% in its middle.", "errors_from_the_lines_bend_and_any_leak_alone": {"permittivity": 8.0, "inverse_capacitance_m2_per_F": 0.2}, "static_permittivity": null, "inverse_interface_capacitance_m2_per_F": 5.3, "added_oxide_thickness_A": 1.8, "notes_on_the_results": {"warnings": ["The gate stack's results may be inaccurate because the permittivity varies by 11.8% near the middle of the film. Use a thicker film of one material.", "So high a permittivity rests on a soft mode, and is very sensitive to the lattice and the temperature."]}}, "with_frozen_ions": {"method": "r²SCAN+rVV10, on 8×4 k-points with 0.026 eV of Fermi–Dirac smearing. A charged sheet over the film draws in 3×10¹² electrons per cm², and the values come from a straight line through the potential's change in the film. The ions are frozen.", "program": "Our DFT code (PAW, 500 eV)", "known_error": "The permittivity was 5% too high on average, against 36 measured crystals. This inverse capacitance wasn't compared with measurements. A k-mesh twice as fine moved it by up to 0.3 m²/F on ten electrodes. VASP repeated it within 0.5 on five of the six stacks that had a value in both codes.", "errors_from_the_lines_bend_and_any_leak_alone": {"permittivity": 0.002, "inverse_capacitance_m2_per_F": 0.009}, "electronic_permittivity": 4.77, "inverse_interface_capacitance_m2_per_F": 6.2, "added_oxide_thickness_A": 2.1}, "bulk_crystal": {"method": "The dielectric response of the film's bulk crystal in r²SCAN+rVV10, along the film's normal, at 0 K and in a fixed cell", "program": "our DFT code", "known_error": "Against measurements, the electronic value was 5% too high on average (41 crystals). The static one was a median of 5% off (43), but up to 60% too high where a mode is soft, and over three times too high in rutile.", "warnings": ["Some of these results are doubtful; see the notes after them."], "pressure_at_this_lattice_GPa": 1.3, "static_permittivity": 66.3, "electronic_permittivity": 4.78, "notes_on_the_results": {"warnings": ["The static dielectric tensor may be off by 0.2% because a polar mode is soft. Rerun with .accuracy('high') and without any SCF tolerance, then compare the two tensors."]}}, "structure": {"about": "As relaxed above. The first 48 atoms are the film's.", "cell_in_the_plane_A": [[3.564, 0.0], [0.0, 6.265]], "symbols": "O O Hf Hf O O O O Hf Hf O O O O Hf Hf O O O O Hf Hf O O O O Hf Hf O O O O Hf Hf O O O O Hf Hf O O O O Hf Hf O O S Hf S S Hf S", "positions_A": "1.78 3.65 33.55; 0.00 0.22 33.36; 0.00 2.49 32.63; 1.78 5.54 32.73; 1.78 1.60 32.05; 3.56 4.36 31.81; 1.78 5.74 30.66; 0.00 2.24 30.41; 0.00 4.52 29.76; 1.78 1.35 29.81; 1.78 3.65 29.19; 0.00 0.13 28.92; 1.78 1.54 27.73; 0.00 4.27 27.44; 0.00 0.28 26.85; 1.78 3.40 26.85; 1.78 5.70 26.26; 0.00 2.14 25.97; 1.78 3.57 24.79; 0.00 0.02 24.50; 0.00 2.30 23.91; 1.78 5.43 23.91; 1.78 1.45 23.32; 0.00 4.16 23.03; 1.78 5.60 21.85; 0.00 2.04 21.56; 0.00 4.32 20.97; 1.78 1.19 20.97; 1.78 3.47 20.38; 0.00 6.18 20.08; 1.78 1.35 18.91; 0.00 4.06 18.62; 0.00 0.09 18.03; 1.78 3.21 18.03; 1.78 5.49 17.44; 0.00 1.95 17.15; 1.78 3.36 15.96; 3.56 6.11 15.69; 3.56 2.13 15.07; 1.78 5.24 15.11; 1.78 1.25 14.46; 0.00 4.01 14.23; 1.78 5.40 13.07; 3.56 1.90 12.82; 3.56 4.21 12.16; 1.78 1.01 12.24; 1.78 3.27 11.54; 0.00 6.11 11.35; 1.78 3.13 6.00; 3.56 2.08 7.45; 3.56 4.15 8.91; 3.56 6.26 6.01; 1.78 5.20 7.46; 1.78 1.03 8.92"}, "run_times": ["structure search with the learned potential PET-MAD and D3 (60 atoms): 159 s on 16 vCPUs (AMD EPYC).", "r²SCAN+rVV10 relaxation of the stack in our DFT code (54 atoms): 156 s on 16 vCPUs (AMD EPYC).", "r²SCAN+rVV10 gating of the stack with frozen ions in our DFT code (54 atoms): 223 s on 16 vCPUs (AMD EPYC).", "r²SCAN+rVV10 gating of the stack with relaxed ions in our DFT code (54 atoms): 941 s on 16 vCPUs (AMD EPYC).", "r²SCAN+rVV10 dielectric response of the bulk crystal in our DFT code (6 atoms): 34 s on 16 vCPUs (AMD EPYC)."]}